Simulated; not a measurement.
{"formula": "DyRhZn", "space_group": "Pnma", "property": "plasma frequency and Fermi velocity", "method": {"name": "r²SCAN", "program": "Our DFT code and BoltzTraP2 26.3.1", "known_error": "In our tests on 28 metals, its plasma frequencies missed the measured ones by 13% in the median and were mostly too high, most of all in the magnets Fe and FeSn, at 1.7 and 2.6 times the measured."}, "notes": ["BoltzTraP2 interpolated the bands from 1092 irreducible k-points. The sums over the Fermi surface are at 300 K, without spin–orbit coupling. The plasma frequency is Drude's, unscreened. All electrons are taken to have one mean free path λ, which isn't calculated. Correlations that make electrons heavier are left out.", "The remaining notes are on the crystal's structure and ground state.", "Dy is calculated as trivalent, with its 4f electrons held in the core, so their moment and levels are left out. Its PAW file is pslibrary's, regenerated with an added f projector that was set by agreement with VASP."], "values": {"plasma_frequency_eV": 3.97, "rms_fermi_velocity_1e5_m_per_s": 4.97, "resistivity_times_mean_free_path_1e-16_ohm_m2": 16.7, "lowest_plasma_frequency_eV": 3.03, "highest_plasma_frequency_eV": 4.57, "resistivity_times_mean_free_path_along_best_axis_1e-16_ohm_m2": 12.0, "resistivity_times_mean_free_path_along_worst_axis_1e-16_ohm_m2": 27.6}, "structure": {"cell": {"a": 6.906, "b": 3.984, "c": 8.044}, "sites": [["Dy", "4c", 0.04, 0.25, 0.1844], ["Rh", "4c", 0.2549, 0.25, 0.8771], ["Zn", "4c", 0.1348, 0.25, 0.5634]], "relaxed_in": "r²SCAN", "starting_structure": "a calculated one from the Materials Project"}, "ground_state": {"method": "r²SCAN", "program": "our DFT code", "energy_above_hull_meV_per_atom": 0, "magnetic_order_without_4f_moments": "none"}, "notes_on_the_results": {"notes": ["The plasma frequency is 4.57 eV along b, 4.15 along a and 3.03 along c, with a root mean square of 3.97. On their own k-mesh, these sums have 0.45 states per eV and atom at the Fermi level.", "The resistivity times λ is 12.0 × 10⁻¹⁶ Ω m² along b, 16.6 along a and 27.6 along c, with a harmonic mean of 16.7."]}, "run_times": {"this_property": ["Our DFT code, r²SCAN single point with band energies, 7 runs (12 atoms, 192 k-points): from 10 s (bands at 69 k-points) to 58 s (bands at 1,092 k-points) on 16 vCPUs (AMD EPYC), summing to 2.5 min.", "BoltzTraP2, band interpolation and Boltzmann transport, 4 runs (12 atoms, 6 bands): from 4 s (69 irreducible k-points) to 7 s (1,092 irreducible k-points) on 4 vCPUs (AMD EPYC), summing to 19 s.", "Together these used 42 vCPU-minutes."]}}